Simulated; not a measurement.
{"formula": "Sc4Ti2Ge3N3", "space_group": "C2/c", "property": "Bader charges", "method": {"name": "r²SCAN, with Bader's analysis of the density", "program": "our DFT code", "known_error": "In our tests on over 100 crystals, our DFT code's and VASP's mean charges of an element differed by 0.01 e in the median, and by about 0.3 e at most, in perchlorates, where our DFT code's match a calculation with all the electrons."}, "notes": ["A Bader charge is not an oxidation state: in a salt it's usually smaller, and in an alloy it also counts how the atoms share the space.", "Our own script averages the atoms' charges, and gives any maximum of the density on a bond between two like atoms of a non-metal or metalloid to those atoms.", "Electrons between the atoms, as in an electride, count as an atom's unless the density has a maximum there."], "structure": {"cell": {"a": 9.542, "b": 5.52, "c": 13.528, "beta": 103.62}, "sites": [["Sc", "8f", 0.1149, 0.0795, 0.0939], ["Sc", "8f", 0.2167, 0.0852, 0.4061], ["Ti", "8f", 0.0579, 0.4157, 0.9201], ["Ge", "4e", 0, 0.8664, 0.25], ["Ge", "8f", 0.1417, 0.4423, 0.2492], ["N", "4c", 0.25, 0.25, 0], ["N", "8f", 0.0814, 0.2555, 0.4999]], "relaxed_in": "r²SCAN", "starting_structure": "a calculated one from the Open Quantum Materials Database"}, "values": {"mean_charges_e": {"Sc": 1.61, "Ti": 1.51, "Ge": -1.19, "N": -1.96}, "mean_basin_volumes_Å3": {"Sc": 10.2, "Ti": 9.7, "Ge": 24.1, "N": 13.5}}, "ground_state": {"method": "r²SCAN", "program": "our DFT code", "energy_above_hull_meV_per_atom": 66, "magnetic_order": "none"}, "run_times": {"this_property": ["Our DFT code, r²SCAN single point with Bader charges (24 atoms, 300 k-points): 51 s on 16 vCPUs (Intel Xeon)."]}}